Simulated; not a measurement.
{"formula": "Pd5Au5In2", "space_group": "C2/m", "property": "Mössbauer parameters", "of": {"nucleus": "197Au"}, "method": {"name": "r²SCAN", "program": "dft", "known_error": "Those of linear gold(I) were 11 to 38% too small, and those of square-planar gold(III) up to 1.9 mm/s off, most of all where the measured one is near zero."}, "notes": ["Spin–orbit coupling is left out, which can move the gradients at and beside Au and In. In our tests it moved some heavy elements' by next to nothing, and Bi's in Bi₂Se₃ by over half."], "values": {"sites": {"Au1": {"isomer_shift_mm_per_s": null, "quadrupole_splitting_mm_per_s": 1.21, "Vzz_1e21_V_per_m2": 10.7, "asymmetry": 0.63, "Vzz_axis": "towards a neighbouring In"}, "Au2": {"isomer_shift_mm_per_s": null, "quadrupole_splitting_mm_per_s": -0.69, "Vzz_1e21_V_per_m2": -6.45, "asymmetry": 0.17, "Vzz_axis": "at 45° to its shortest bond (to Pd)"}, "Au3": {"isomer_shift_mm_per_s": null, "quadrupole_splitting_mm_per_s": -0.75, "Vzz_1e21_V_per_m2": -6.57, "asymmetry": 0.67, "Vzz_axis": "along b"}}}, "structure": {"cell": {"a": 12.392, "b": 3.988, "c": 9.166, "beta": 117.73}, "sites": [["Pd", "2a", 0, 0, 0], ["Pd", "4i", 0.0817, 0, 0.7503], ["Pd", "4i", 0.1657, 0, 0.4987], ["Au", "2d", 0, 0.5, 0.5], ["Au", "4i", 0.2511, 0, 0.2541], ["Au", "4i", 0.3335, 0, 0.0005], ["In", "4i", 0.4174, 0, 0.7438]], "relaxed_in": "r²SCAN", "starting_structure": "a calculated one from the Alexandria database"}, "ground_state": {"method": "r²SCAN", "program": "dft", "energy_above_hull_meV_per_atom": 31, "magnetic_order": "none"}, "notes_on_the_results": {"notes": ["The parameters are for atoms at rest. Velocities are for the γ ray of 77.3 keV. The splitting has the sign of eQVzz, for the ground level's tabulated quadrupole moment Q of +547 mb (Stone, IAEA, INDC(NDS)-0833, 2021). A site's number counts its element's sites in the structure's order.", "At Au1 the isomer shift comes out as +0.77 mm/s.", "At Au2 the isomer shift comes out as +0.58 mm/s.", "At Au3 the isomer shift comes out as +0.29 mm/s.", "By Löwdin's projections in the DFT code, Au1's d orbitals hold 9.70 electrons, and dxy + dx²−y² − (dxz + dyz)/2 − dz² is +0.04, with z along the axis of Vzz; Au2's d orbitals hold 9.72 electrons, and dxy + dx²−y² − (dxz + dyz)/2 − dz² is −0.01, with z along the axis of Vzz; Au3's d orbitals hold 9.72 electrons, and dxy + dx²−y² − (dxz + dyz)/2 − dz² is −0.02, with z along the axis of Vzz. These counts move charge from anions to cations, so they compare only between sites with like neighbours, and to about 0.03 electron. A positive imbalance makes Vzz more positive, but uneven p orbitals, which aren't counted, often outweigh it.", "The isomer shift is against a source in Pt, from the density at the nucleus by a straight line that is fitted to the measured shifts of 12 sites. It misses those by nearly a fifth of their range, so the shift isn't given as a value."]}, "run_times": {"this_property": ["r²SCAN single point with electric field gradients (12 atoms, 960 k-points): 35 s on 16 vCPUs (Intel Xeon).", "r²SCAN single point with electric field gradients on a coarser k-mesh as a check (12 atoms, 432 k-points): 56 s on 4 vCPUs (Intel Xeon).", "r²SCAN single point (12 atoms, 432 k-points): 25 s on 16 vCPUs (AMD EPYC).", "Together these used 20 vCPU-minutes."]}}